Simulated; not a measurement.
{"formula": "C2P4O4S4F4", "space_group": "P2/c", "property": "relaxed structure and formation energy", "method": {"name": "r²SCAN+rVV10", "program": "dft", "known_error": "On crystals of molecules or chains in our tests, it missed measured formation enthalpies by 0.07 eV per atom and volumes by 3% on average. Its competing phases and elements may have used any of our builds. Put on one zero, their energies agreed within 0.13 meV per atom in nine of ten, but about one magnetic run in fifty ended in another state."}, "notes": ["A learned potential took the relaxation's first steps, and DFT finished it. No distortion of lower symmetry was looked for, except any that an order of spins or orbitals brings, so the crystal may be unstable against one.", "The hull is built from a list of measured and predicted phases of these elements, in the same method. Most of those were relaxed by a learned potential and then loosely by DFT, which in a few left the potential's cell as it was.", "The cohesive energy is relative to free atoms, and not to free molecules.", "A label such as P1 counts that element's sites, in the structure's order.", "Our list of phases has no other structure of this formula, so none was compared.", "In a crystal of molecules, the gap in r²SCAN+rVV10 was typically 35 to 45% narrower than by G₀W₀ in our tests."], "structure": {"cell": {"a": 8.189, "b": 6.322, "c": 13.625, "beta": 114.84}, "sites": [["C", "4g", 0.2693, 0.2384, 0.3206], ["P", "4g", 0.1279, 0.4138, 0.365], ["P", "4g", 0.1324, 0.0643, 0.2029], ["O", "2e", 0, 0.5192, 0.25], ["O", "2e", 0, 0.9586, 0.25], ["O", "4g", 0.0038, 0.2394, 0.1191], ["S", "4g", 0.2455, 0.398, 0.9794], ["S", "4g", 0.2545, 0.1215, 0.6497], ["F", "4g", 0.3726, 0.1139, 0.4045], ["F", "4g", 0.3767, 0.3621, 0.2919]], "relaxed_in": "r²SCAN+rVV10", "before_relaxation": {"source": "a measured one from the Crystallography Open Database", "space_group": "P2/c", "cell": {"a": 8.283, "b": 6.428, "c": 13.73, "beta": 114.87}, "sites": [["C", "4g", 0.2649, 0.2387, 0.3193], ["P", "4g", 0.1264, 0.4109, 0.3638], ["P", "4g", 0.1306, 0.0674, 0.2035], ["O", "2e", 0, 0.5149, 0.25], ["O", "2e", 0, 0.9626, 0.25], ["O", "4g", 0.0033, 0.2395, 0.1207], ["S", "4g", 0.2427, 0.4064, 0.9779], ["S", "4g", 0.2512, 0.1138, 0.6506], ["F", "4g", 0.3684, 0.1175, 0.403], ["F", "4g", 0.3714, 0.3602, 0.2911]]}}, "values": {"formation_energy_eV_per_atom": -1.147, "energy_above_hull_meV_per_atom": 358, "cohesive_energy_eV_per_atom": 4.31, "band_gap_eV": 4.2, "gap_is_direct": false, "least_direct_gap_eV": 4.34, "density_g_per_cm3": 2.16, "volume_Å3_per_atom": 17.78, "magnetic_order": "none", "dimensions_of_bonding": 0, "is_polar": false, "nearest_neighbours_Å": {"C–F": 1.35, "P–O": 1.62, "P–S": 1.87}, "neighbours": {"C": "2 F at 1.35 Å (109° apart) and 2 P at 1.88 Å", "P1 and P2": "2 O at 1.62 Å (102° apart), 1 S at 1.87 Å and 1 C at 1.88 Å", "O1, O2 and O3": "2 P at 1.62 Å (130 to 131° apart)", "S1 and S2": "1 P at 1.87 Å", "F1 and F2": "1 C at 1.35 Å"}, "lowest_mixture_of_other_formulas": [{"formula": "PSF3", "space_group": "P2_1/c", "share_of_atoms": 0.37, "formation_energy_eV_per_atom": -2.13, "structure_is_by_analogy": true}, {"formula": "P2O5", "space_group": "Pnma", "share_of_atoms": 0.311, "formation_energy_eV_per_atom": -2.163, "structure_is_from": "the Materials Project"}, {"formula": "P4S10", "space_group": "P-1", "share_of_atoms": 0.207, "formation_energy_eV_per_atom": -0.209, "structure_is_from": "the Materials Project"}, {"formula": "C", "share_of_atoms": 0.111}], "energy_above_that_mixture_meV_per_atom": 358}, "measured": ["Measured at 178 K: a = 8.283 Å, b = 6.428 Å, c = 13.730 Å and β = 114.87° (Jones and Weinkauf, Acta Crystallographica C, 1993; COD 2001345). The relaxed volume is 3.5% smaller. In the measured cell, the relaxed fractional coordinates put every atom within 0.06 Å of its measured place.", "Measured: volume 18.42 Å³/atom (178 K, diffraction)."], "notes_on_the_results": {"notes": ["Through its 2 O and 1 S, each P shares corners with 2 P (P–O–P 130 to 131°). That count leaves out C and F.", "The strongest bonds, judged by their lengths, form separate C₂P₄O₄S₄F₄ groups, and the shortest contact between those is F–F at 2.71 Å.", "The formation energy is relative to graphite, black P (measured enthalpies usually start from red P or else from white P, which lies higher), O₂ molecules, orthorhombic S₈ and F₂ molecules.", "No moments survive from a start with parallel spins.", "The band gap is indirect, from the zone-boundary point k = (0, 0.5, 0) to Γ. The least direct gap lies at the zone-boundary point k = (0, 0.5, 0). Here k is in the reciprocal axes of the conventional cell."]}, "run_times": {"relaxation_and_ground_state": ["The learned potential PET-MAD, first guess at the structure, which DFT may not use (36 atoms): 19 s on 4 vCPUs (AMD EPYC).", "r²SCAN+rVV10 single point (36 atoms, 18 k-points, spin-polarised): 23 s on 16 vCPUs (Intel Xeon).", "r²SCAN+rVV10 relaxation, 2 runs (36 atoms): 10 s (60 k-points, 2 steps) and 23 s (18 k-points, 8 steps) on 16 vCPUs.", "r²SCAN+rVV10 single point with band energies, 2 runs (36 atoms, 18 k-points): 7 s (bands at 10 k-points) and 16 s (bands at 45 k-points) on 16 vCPUs (AMD EPYC).", "Together these used 22 vCPU-minutes."]}}